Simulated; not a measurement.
{"formula": "Pb3O(OH)2I2", "space_group": "C2/m", "property": "spin–orbit splittings at the band edges", "method": {"name": "r²SCAN with spin–orbit coupling", "program": "dft", "known_error": "In our tests on 11 semiconductors with no atom heavier than tellurium, r²SCAN's split-off energies were typically 5% under the measured ones (in Carrier and Wei, arXiv:cond-mat/0403409), while its gaps are usually too narrow, and its spin splittings have had only one test against measurement (Sakano et al., arXiv:1205.3005)."}, "notes": ["The bands, and so the gap, were made self-consistent with spin–orbit coupling, with no atom moved.", "The crystal has an inversion, which with time reversal keeps every level twofold, so no band's spins are split.", "Coordinates of k are in the reciprocal axes of the conventional cell.", "The remaining notes are on the crystal's structure and ground state.", "The gap in r²SCAN is typically 20 to 30% too narrow, by our tests.", "With spin–orbit coupling a gap in r²SCAN is usually too narrow, so it needn't be nearer the real one than the gap without."], "structure": {"cell": {"a": 13.623, "b": 6.027, "c": 12.373, "beta": 106.72}, "sites": [["Pb", "4i", 0.0613, 0, 0.889], ["Pb", "4i", 0.2027, 0, 0.351], ["Pb", "4i", 0.3818, 0, 0.8866], ["O", "4g", 0, 0.2485, 0], ["O", "8j", 0.0717, 0.238, 0.2486], ["H", "8j", 0.0362, 0.3018, 0.2984], ["I", "4i", 0.1549, 0, 0.5942], ["I", "4i", 0.2879, 0, 0.1331]], "relaxed_in": "r²SCAN", "starting_structure": "a calculated one from the Open Quantum Materials Database"}, "values": {"r²SCAN_gap_without_the_coupling_eV": 2.7, "r²SCAN_gap_with_the_coupling_eV": 2.43, "valence_top_at": "near k = (0.67, 0.44, −0.12)", "conduction_bottom_at": "zone-boundary point k = (0, 0, 0.5)", "valence_spin_splitting_meV": 0, "valence_spin_splitting_coefficient_α_eV_Å": 0, "conduction_spin_splitting_meV": 0, "conduction_spin_splitting_coefficient_α_eV_Å": 0}, "ground_state": {"method": "r²SCAN", "program": "dft", "energy_above_hull_meV_per_atom": 15, "magnetic_order": "none"}, "notes_on_the_results": {"notes": ["Without the coupling, neither edge is a threefold level that lies clear of the other bands, so no split-off energy is given."]}, "run_times": {"this_property": ["r²SCAN+SOC single point with band energies (20 atoms, 24 k-points, with a search for the band edges over many further k-points): 31 s on 16 vCPUs (AMD EPYC)."]}}